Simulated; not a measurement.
{"reaction": "Mg(SiMe3)2 → Mg(SiMe3) + SiMe3", "what": "Loss of SiMe3 from bis(trimethylsilyl)magnesium as a radical, in the gas", "ligands": {"SiMe3": "trimethylsilyl"}, "about": "Each species is calculated as one uncharged molecule in vacuum, in its lowest form found, whatever its form in a real solid, liquid or vapour. Molecules are chosen to fill series, and some have never been made.", "series": ["Loss of SiMe3 from M(SiMe3)2 as a radical, in the gas", "Loss of X from MgX2 as a radical, in the gas", "Loss of SiMe3 from Mg(SiMe3)Z as a radical, in the gas"], "method": {"program": "The DFT code, in Gaussian basis sets, with all electrons and scalar relativity (X2C).", "structures": "Shapes, conformers and spins were searched with the learned potential OrbMol-v2. The lowest few of each spin were then relaxed in PBE0-D3(BJ), which also gave the harmonic vibrations. That used x2c-TZVPPall on C and H, and the energies' basis on other atoms.", "energies": "Single points on those structures, each with a search for lower electronic states, in x2c-TZVPPall (quadruple zeta from K on) with added diffuse functions, and with no counterpoise correction. Open shells are unrestricted, and so is a singlet where that lowers it. Each species has the spin that is lowest in ωB97M-V, which is the main method. ωB97M(2) is a double hybrid.", "CCSD(T)": "On restricted Hartree–Fock orbitals, in x2c-TZVPPall, plus MP2's change on going to x2c-QZVPPall with added diffuse functions. Hf to Hg instead have cc-pwCVTZ-PP and cc-pwCVQZ-PP, with core potentials. The valence is correlated, with any shells just under it, and the rest is frozen. It isn't extrapolated to a complete basis.", "thermal_terms": "An ideal gas at 1 bar, of rigid rotors with PBE0-D3(BJ)'s unscaled harmonic vibrations. The entropy of modes under about 100 cm⁻¹ is damped by Grimme's formula. Only one conformer counts, so entropies and free energies of floppy molecules are rough. All the methods share these terms, and the spin–orbit shift.", "charges_and_bond_orders": "Intrinsic charges and spin populations come from the DFT code's own form of intrinsic atomic orbitals, and bond orders are Wiberg–Mayer indices in similar orbitals.", "spin_orbit_coupling": "Only degenerate radicals' first-order lowering is counted, from their PBE0 orbitals, or for a free atom from the DFT code's built-in PBE atom."}, "check_against_measurements": "This reaction counts as unchecked, as the check had too few cases like it. On 36 measured main-group bond enthalpies (nearly all to H, halogens or alkyls, and none of them to Ga or In), ωB97M-V is off by a mean of 10 kJ/mol (3.1%), and passes the marks that were set beforehand.", "check_of_the_search": "Of 139 random reactions that were searched again, with 2.5 times the effort and other random starts, 0 of 263 species and 2 of 32 saddles came out over 4 kJ/mol lower. The largest fall in a barrier was 41 kJ/mol (13%). The reaction enthalpies moved by a mean of 0.1 kJ/mol (0.04%). That leaves out 1 whose repeat hadn't ended.", "products_less_reactants": {"enthalpy_at_298_K_kJ_per_mol": {"ωB97M-V": 228.6, "PBE0-D3(BJ)": 208.5, "r²SCAN-D4": 198.3, "ωB97M(2)": 223.2, "CCSD(T)": 228.8}, "agreement": "The 5 values agree on its sign. They span 31 kJ/mol, or 13% of ωB97M-V's.", "its_parts_kJ_per_mol": {"ωB97M-V electronic energy": 234.4, "spin–orbit shift": 0.0, "PBE0-D3(BJ) zero-point energy": -4.8, "heating to 298 K": -1.0}, "PBE0-D3(BJ)_entropy_at_298_K_J_per_mol_K": 167, "ωB97M-V_Gibbs_energy_at_1_bar_kJ_per_mol": {"298 K": 179, "500 K": 142, "700 K": 106}, "D3(BJ)_dispersion's_part_of_PBE0's_value_kJ_per_mol": 4.5}, "the_broken_bond_in_PBE0-D3(BJ)": {"ligand": "SiMe3", "distances_Å": {"Mg–Si": 2.616}, "bond_order": 0.54, "relaxed_force_constant_N_per_m": 86, "ligand's_intrinsic_charge_e": -0.53, "ligand's_Bader_charge_e": -0.67, "electronic_energy_to_part_the_unrelaxed_fragments_kJ_per_mol": 219, "their_relaxation_afterwards_kJ_per_mol": {"the rest": -1, "the ligand": -5}}, "ceilings_on_the_rate": {"method": "A rough ceiling, as no path was searched: the equilibrium constant, times the rate at which the two products would rejoin if every collision of hard spheres 5 Å across did so, and at most kT/h. A barrier to rejoining, a change of spin or the need to line up makes the real rate lower, perhaps by powers of ten. It's the forward rate alone, in the high-pressure limit, so a small molecule at a reactor's pressure can be far slower, and a surface far faster. The rates aren't checked against measurements, and an error of 10 kJ/mol changes one 8-fold at 300 °C. The methods share their entropies, whose error can be tenfold too, and isn't in the spread.", "200 °C": {"log10_of_the_rate_per_s": {"ωB97M-V": -6.5, "PBE0-D3(BJ)": -4.3, "r²SCAN-D4": -3.1, "ωB97M(2)": -5.9, "CCSD(T)": -6.5}, "spread_across_methods_in_powers_of_ten": 3.4, "in_ωB97M-V": {"set_by": "the products' parting", "ΔH_kJ_per_mol": 226, "log10_of_the_prefactor_of_exp(−ΔH/RT)_per_s": 18.5}}, "300 °C": {"log10_of_the_rate_per_s": {"ωB97M-V": -2.0, "PBE0-D3(BJ)": -0.2, "r²SCAN-D4": 0.7, "ωB97M(2)": -1.6, "CCSD(T)": -2.1}, "spread_across_methods_in_powers_of_ten": 2.8, "in_ωB97M-V": {"set_by": "the products' parting", "ΔH_kJ_per_mol": 225, "log10_of_the_prefactor_of_exp(−ΔH/RT)_per_s": 18.4}}, "400 °C": {"log10_of_the_rate_per_s": {"ωB97M-V": 1.1, "PBE0-D3(BJ)": 2.6, "r²SCAN-D4": 3.4, "ωB97M(2)": 1.5, "CCSD(T)": 1.0}, "spread_across_methods_in_powers_of_ten": 2.4, "in_ωB97M-V": {"set_by": "the products' parting", "ΔH_kJ_per_mol": 223, "log10_of_the_prefactor_of_exp(−ΔH/RT)_per_s": 18.4}}}, "species": [{"species": "Mg(SiMe3)2", "name": "bis(trimethylsilyl)magnesium", "formula": "C6H18MgSi2", "spin": "singlet", "starts_relaxed": {"by the learned potential": 32, "by DFT, until clearly higher": 1}, "in_PBE0-D3(BJ)": {"bonds_to_the_centre": [{"ligand": "SiMe3", "count": 2, "distances_Å": {"Mg–Si": 2.616}, "bond_order": 0.54, "relaxed_force_constant_N_per_m": 86, "ligand's_intrinsic_charge_e": -0.53}], "angles_degrees": {"Si–Mg–Si": [180]}, "centre's_charge_e": {"intrinsic": 1.06, "Bader": 1.34}, "dipole_moment_D": 0.0, "highest_filled_level_eV": -5.46, "orbital_gap_eV": 4.4, "zero_point_energy_kJ_per_mol": 582.4, "entropy_at_298_K_J_per_mol_K": 550, "strongest_harmonic_infrared_bands_[cm⁻¹,km/mol]": [[848, 607], [1260, 92], [3029, 124], [3109, 83], [3123, 65]], "atoms_Å": "Mg 0.000 0.000 0.000; C -0.160 -2.763 -2.556; Si 0.688 -2.352 -0.913; C 2.552 -2.487 -1.226; C 0.245 -3.751 0.284; H -1.248 -2.774 -2.454; H 0.152 -3.752 -2.907; H 0.093 -2.038 -3.332; H 3.126 -2.327 -0.310; H 2.801 -3.482 -1.607; H 2.890 -1.753 -1.962; H 0.547 -4.717 -0.132; H -0.831 -3.792 0.473; H 0.747 -3.631 1.247; C -2.409 2.341 1.708; Si -0.691 2.352 0.912; C 0.507 2.994 2.231; C -0.741 3.668 -0.450; H -2.662 3.339 2.079; H -2.455 1.650 2.554; H -3.181 2.044 0.995; H 0.186 3.978 2.588; H 1.521 3.097 1.837; H 0.552 2.325 3.093; H 0.234 3.791 -0.927; H -1.461 3.411 -1.231; H -1.033 4.636 -0.032"}}, {"species": "Mg(SiMe3)", "name": "(trimethylsilyl)magnesium", "formula": "C3H9MgSi", "spin": "doublet", "⟨S²⟩_in_ωB97M-V": 0.755, "starts_relaxed": {"by the learned potential": 16, "by DFT, until clearly higher": 1}, "in_PBE0-D3(BJ)": {"bonds_to_the_centre": [{"ligand": "SiMe3", "count": 1, "distances_Å": {"Mg–Si": 2.68}, "bond_order": 0.59, "relaxed_force_constant_N_per_m": 63, "ligand's_intrinsic_charge_e": -0.52}], "centre's_charge_e": {"intrinsic": 0.52, "Bader": 0.54}, "centre's_intrinsic_spin_population": 0.52, "dipole_moment_D": 0.05, "highest_filled_level_eV": -4.35, "orbital_gap_eV": 2.46, "zero_point_energy_kJ_per_mol": 290.2, "entropy_at_298_K_J_per_mol_K": 381, "strongest_harmonic_infrared_bands_[cm⁻¹,km/mol]": [[848, 368], [1259, 54], [3030, 53], [3110, 32], [3128, 29]], "atoms_Å": "Mg 0.000 0.000 0.000; C 2.513 2.575 -1.228; Si 2.336 0.697 -1.114; C 3.800 0.048 -0.111; C 2.494 0.005 -2.866; H 3.472 2.837 -1.687; H 2.476 3.042 -0.242; H 1.721 3.016 -1.837; H 3.786 -1.042 -0.041; H 3.797 0.447 0.905; H 4.743 0.341 -0.584; H 2.444 -1.086 -2.872; H 3.453 0.299 -3.304; H 1.701 0.378 -3.517"}}, {"species": "SiMe3", "name": "trimethylsilyl radical", "formula": "C3H9Si", "smiles": "C[Si](C)C", "spin": "doublet", "⟨S²⟩_in_ωB97M-V": 0.751}], "run_times": ["search over shapes, conformers and spins, with the learned potential OrbMol-v2, 3 runs (13 to 27 atoms): 18 to 88 s each on 4 vCPUs (AMD EPYC).", "PBE0-D3(BJ) relaxations and vibrations, in the DFT code (27 atoms): 115 s on 16 vCPUs (Intel Xeon).", "single points in four functionals, with PBE0's charges and bond orders, in the DFT code (27 atoms): 99 s on 16 vCPUs (AMD EPYC).", "PBE0-D3(BJ) relaxations and vibrations, in the DFT code, 2 runs (13 to 14 atoms): 36 to 147 s each on 4 vCPUs (AMD EPYC).", "single points in four functionals, with PBE0's charges and bond orders, in the DFT code, 2 runs (13 to 14 atoms): 38 to 124 s each on 4 vCPUs (AMD EPYC).", "CCSD(T) in a triple-zeta basis, and MP2 in a quadruple-zeta one, in the DFT code (27 atoms): 25 s on one H200.", "CCSD(T) in a triple-zeta basis, and MP2 in a quadruple-zeta one, in the DFT code, 2 runs (13 to 14 atoms): 49 to 229 s each on 16 vCPUs (AMD EPYC, Intel Xeon).", "PBE0-D3(BJ) single points of the two unrelaxed fragments, in the DFT code (14 atoms): 9 s on 8 vCPUs (AMD EPYC)."]}